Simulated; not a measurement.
{"property": "core-level binding energies and their shifts (XPS)", "surface": "Si₀.₅Ge₀.₅(100)-(2×1), with one H on each dimer atom", "species": "tBuCOOH (pivalic acid), after a reaction on the surface. It has become C5H11O2 (with H from the slab, bonded to the surface's Si). Within the slab 1 Si–H bond opened.", "structure_from": "r²SCAN+rVV10 in our DFT code relaxed it, after a search with a learned potential. That search was for the whole adsorbate and met this product on the way, so other products may lie lower, and the barrier to it wasn't calculated. In that functional it lies at -1.26 eV from the clean slab and the free adsorbate.", "series": ["Core levels of the products of the adsorption of the carboxylic acids, RCOOH, on Si₀.₅Ge₀.₅(100)-(2×1), with one H on each dimer atom, changing the group R"], "slab": "The slab was cut from the bulk crystal, with 7 atomic layers and an H-capped back. The lowest 2 layers and their H are held. Here its cell has 28 Si, 28 Ge, 34 H, 5 C and 2 O in all, on 1.22 nm², which makes 0.82 of the added species per nm². The alloy is one random arrangement, with each layer half Ge and every dimer Si–Ge, whereas Ge gathers at a real face.", "definition": "A binding energy is the energy that takes one electron out of that atom's core shell, with the other electrons relaxed and the nuclei held, as in the main line of an X-ray photoelectron spectrum (XPS). It counts from the clean face's vacuum level, with the substrate's own lines held where they are on the clean face, as spectra are aligned in practice. A measured spectrum counts from the sample's Fermi level, and so lies several eV lower, so it's the distances between the lines here, the substrate's included, that compare with one. A shift is this line less the other, so that a positive one is a higher binding energy. Its initial-state part is the change in the depth of the shell's Kohn–Sham level without a hole, and its final-state part is the rest, which is negative where the hole is better screened. Satellites, multiplets and vibrations are left out.", "method": "Plane-wave PAW DFT in VASP 6.6.1, in r²SCAN, HSE06 and PBEsol, all on that one structure, with a cutoff of 450 eV, real-space projectors, Gaussian smearing of 0.05 eV, a shifted 2×2 mesh, and the Coulomb kernel cut off across the vacuum. The PAW files are Si_GW, Ge_d, H, C and O. Each energy is the difference of two self-consistent total energies, with and without the hole (ΔSCF). The hole is spherical and has no spin, and the rest of the core is frozen. The runs have no spin. The electron leaves the slab. Our own classical correction turns the thin slab, with a hole in every cell, into a thick solid with one hole. It treats the hole as a charge in a layered dielectric (after Komsa and Pasquarello, Phys. Rev. Lett. 110, 095505, 2013), whose permittivity is the slab's own answer to a field in r²SCAN. With a hole the bands' fillings are held, with few or no empty bands, so VASP's warnings of too few bands and of their order are expected. The energy is minimised until a step gains under 3 meV, or for at most 16 steps (twice, if those still gain over 30), in PBEsol from the ground state's orbitals, and then in each other functional from the last one's. That aims at the state which grows out of the ground state, though where the hole pulls an empty level down, electrons can drift into it. Ge's 3d shell is in the valence, so a hole in its 3p shell stands in for one in 3d. HSE06 took one point of that mesh, plus r²SCAN's change from there to the whole mesh. Charges are Bader's, from critic2, and count the hole's own. They're only a rough guide to a shift, since a hole makes its atom's basin swell, and the border between two atoms of one element moves easily. So a species' gain of Bader electrons overstates what the hole draws from the slab, most of all where its atom is bonded to the surface. A bond here is a distance within about 0.4 Å of the sum of two covalent radii.", "scale": "The calculation gives only differences, so each functional is made to match one measured line of each element, which no shift depends on: O 1s at 539.9 eV in H2O gas (as given by Ozaki et al., 2016); C 1s at 290.84 eV in CH4 gas (as given by Wang and Chong, 2025); Si 2p3/2 at 107.1 eV in SiH4 gas (our estimate from the 107.3 eV that Ozaki et al., 2016 give for Si 2p, which we take for the doublet's centre); Ge 3d5/2 at 36.85 eV in GeH4 gas (our estimate from the unresolved doublet's 36.9 eV in Perry and Jolly, 1973, on a later calibration).", "known_errors": "Our lab check was on bare and ended faces of Si, Ge, diamond and SiC, small organic molecules on Si and Ge, and bare III–V faces. r²SCAN missed 31 measured shifts between two lines of one element in one sample by 0.12 eV on average, or 25% of their mean size (HSE06 by 0.12 eV and PBEsol by 0.14 eV), and by 0.6 at most, and had the right sign in 24 of the 25 of 0.2 eV or more. It missed 6 distances between lines of unlike elements by 0.17 eV on average, or 0.06% (HSE06 by 0.16 eV and PBEsol by 0.24 eV), and by 0.3 at most. In a change of those from one species or surface to another it missed by 0.23 eV, or 25% of the changes' mean size. That met our own marks. On the molecules by which we chose the PAW files, r²SCAN's shifts differed on average from those of all-electron PySCF, whose whole core relaxes, by 0.03 eV for O (2%; 8 molecules; 0.05 eV in the final-state part alone), 0.05 eV for C (1%; 10 molecules; 0.03 eV in the final-state part alone), 0.18 eV for Si (7%; 6 molecules; 0.11 eV in the final-state part alone) and 0.04 eV for Ge (1%; 5 molecules; 0.10 eV in the final-state part alone). In tests on a few insulators and semiconductors, a line moved by 0.03 eV on average and 0.16 at most with the holes twice as far apart, at the same coverage (21 holes, in PBEsol); by 0.03 eV on average and 0.10 at most with a thicker slab (9 holes, in PBEsol); by 0.01 eV on average and 0.08 at most with a finer k-mesh (15 holes, in PBEsol); by 0.03 eV on average and 0.13 at most with a cutoff of 600 eV and exact projectors (9 holes, in r²SCAN). Between our thin slabs of one compound, the distance of the substrate's own lines from each other varies by up to about 0.4 eV (0.7 in SrTiO₃). No shift of a surface species from a free molecule was checked against measurements, and such a one also has the error of the face's vacuum level. The lines are for this coverage, and include the field of the species in the other cells. In three PBEsol tests outside metals, a quarter of the coverage moved a line by 0.14 to 0.37 eV, or 14 to 27% of the species' change to the vacuum level. A line also depends on its structure: bonds 0.02 Å shorter moved one molecule's Hf 4f by 0.22 eV.", "substrate": {"about": "Its own lines are of a hole on one atom near the clean slab's middle, which is only 4 Å under its outermost atoms, moved by their initial-state shifts to the mean of that element's atoms there.", "binding_energy_eV": {"Si 2p3/2": {"r²SCAN": 103.95, "HSE06": 104.0, "PBEsol": 104.08}, "Ge 3d5/2": {"r²SCAN": 33.63, "HSE06": 33.68, "PBEsol": 33.69}}, "standard_deviation_of_those_atoms'_levels_in_r²SCAN_eV": {"Si": 0.18, "Ge": 0.12}, "electronic_permittivity_in_the_slab's_middle_in_r²SCAN": 12.3, "change_of_the_vacuum_level_from_the_clean_face's_in_r²SCAN_eV": -0.3}, "lines": [{"line": "O 1s", "atom": "O1", "which_is": "O in C5H11O2, bonded to C, and to Si of the surface", "atoms_like_it_with_itself": 1, "bond_lengths_ang": {"C": [1.42], "surface Si": [1.65]}, "height_over_the_clean_face's_outermost_heavy_atom_ang": 1.5, "binding_energy_eV": {"r²SCAN": 536.26, "HSE06": 536.2, "PBEsol": 536.31}, "shifts": [{"from": "free tBuCOOH's O bonded to C", "eV": {"HSE06": -1.65, "PBEsol": -1.6}, "initial-state_part_in_r²SCAN_eV": 0.73, "final-state_part_in_r²SCAN_eV": -2.31}], "in_r²SCAN": {"bader_charge_without_and_with_the_hole_e": [-1.41, -0.83], "species'_gain_of_bader_electrons_with_the_hole": 0.21, "correction_for_the_hole's_images_already_included_eV": 2.71}}, {"line": "C 1s", "atom": "C2", "which_is": "C in C5H11O2, bonded to H, 2 O and C", "atoms_like_it_with_itself": 1, "bond_lengths_ang": {"H": [1.1], "O": [1.4, 1.42], "C": [1.54]}, "height_over_the_clean_face's_outermost_heavy_atom_ang": 2.6, "binding_energy_eV": {"r²SCAN": 292.32, "HSE06": 292.4, "PBEsol": 292.26}, "shifts": [{"from": "free tBuCOOH's C bonded to 2 O and C", "eV": {"r²SCAN": -2.26, "HSE06": -2.43, "PBEsol": -2.25}, "initial-state_part_in_r²SCAN_eV": -0.27, "final-state_part_in_r²SCAN_eV": -1.99}], "in_r²SCAN": {"bader_charge_without_and_with_the_hole_e": [1.05, -0.03], "species'_gain_of_bader_electrons_with_the_hole": 0.17, "correction_for_the_hole's_images_already_included_eV": 2.94}}, {"line": "O 1s", "atom": "O3", "which_is": "O in C5H11O2, bonded to H and C", "atoms_like_it_with_itself": 1, "bond_lengths_ang": {"H": [0.97], "C": [1.4]}, "height_over_the_clean_face's_outermost_heavy_atom_ang": 2.4, "binding_energy_eV": {"r²SCAN": 537.44, "HSE06": 537.41, "PBEsol": 537.41}, "shifts": [{"from": "free tBuCOOH's O bonded to H and C", "eV": {"r²SCAN": -2.38, "HSE06": -2.42, "PBEsol": -2.42}, "initial-state_part_in_r²SCAN_eV": -0.51, "final-state_part_in_r²SCAN_eV": -1.87}], "in_r²SCAN": {"bader_charge_without_and_with_the_hole_e": [-1.21, -0.79], "species'_gain_of_bader_electrons_with_the_hole": 0.15, "correction_for_the_hole's_images_already_included_eV": 2.85}}, {"line": "C 1s", "atom": "C4", "which_is": "C in C5H11O2, bonded to 3 H and C", "atoms_like_it_with_itself": 3, "bond_lengths_ang": {"H": [1.09, 1.09, 1.09], "C": [1.53]}, "height_over_the_clean_face's_outermost_heavy_atom_ang": 4.7, "binding_energy_eV": {"r²SCAN": 289.72, "HSE06": 289.72, "PBEsol": 289.7}, "shifts": [{"from": "free tBuCOOH's C bonded to 3 H and C (the mean of 3 such atoms, at 290.60 eV in r²SCAN, which lie from 290.44 to 290.69)", "eV": {"r²SCAN": -0.88, "HSE06": -0.92, "PBEsol": -0.92}, "initial-state_part_in_r²SCAN_eV": 0.17, "final-state_part_in_r²SCAN_eV": -1.05}], "in_r²SCAN": {"bader_charge_without_and_with_the_hole_e": [-0.02, -1.08], "species'_gain_of_bader_electrons_with_the_hole": 0.1, "range_of_the_like_atoms'_initial-state_shifts_from_this_one_eV": [-0.11, 0.09], "correction_for_the_hole's_images_already_included_eV": 3.37}}, {"line": "C 1s", "atom": "C5", "which_is": "C in C5H11O2, bonded to 4 C", "atoms_like_it_with_itself": 1, "bond_lengths_ang": {"C": [1.53, 1.53, 1.53, 1.54]}, "height_over_the_clean_face's_outermost_heavy_atom_ang": 3.4, "binding_energy_eV": {"r²SCAN": 289.92, "HSE06": 289.97, "PBEsol": 290.02}, "shifts": [{"from": "free tBuCOOH's C bonded to 4 C", "eV": {"r²SCAN": -1.37, "HSE06": -1.41, "PBEsol": -1.39}, "initial-state_part_in_r²SCAN_eV": -0.03, "final-state_part_in_r²SCAN_eV": -1.34}], "in_r²SCAN": {"bader_charge_without_and_with_the_hole_e": [0.09, -0.99], "species'_gain_of_bader_electrons_with_the_hole": 0.11, "correction_for_the_hole's_images_already_included_eV": 3.12}}, {"line": "Si 2p3/2", "atom": "Si6", "which_is": "surface Si bonded to Si and 2 Ge, and to O of the species", "atoms_like_it_with_itself": 1, "bond_lengths_ang": {"Si": [2.36], "Ge": [2.41, 2.45], "species O": [1.65]}, "height_over_the_clean_face's_outermost_heavy_atom_ang": 0.0, "binding_energy_eV": {"r²SCAN": 104.8, "HSE06": 104.86, "PBEsol": 104.84}, "shifts": [{"from": "the substrate's own line", "eV": {"r²SCAN": 0.85, "HSE06": 0.86, "PBEsol": 0.76}, "initial-state_part_in_r²SCAN_eV": 0.52, "final-state_part_in_r²SCAN_eV": 0.33}], "in_r²SCAN": {"bader_charge_without_and_with_the_hole_e": [1.11, 0.23], "correction_for_the_hole's_images_already_included_eV": 2.42}}], "agreement_of_the_functionals": {"shifts_whose_sign_they_agree_on": 6, "shifts_whose_sign_they_disagree_on": 0, "their_mean_span": "0.08 eV, or 5% of the shifts' mean size"}, "clean_face's_top_atoms'_binding_energies_in_r²SCAN_eV": ["Si bonded to H and 3 Ge, 0.0 Å deep: 104.17", "Si bonded to H, Si and 2 Ge, 0.1 Å deep: 104.14", "Si bonded to H, 2 Si and Ge, 0.1 Å deep: 104.13", "Si bonded to Si and 3 Ge, 1.3 Å deep: 103.95"], "structure": {"about": "In Å, with z along the outward normal. The atoms with lines are numbered, and the rest of the species and the slab's nearest atoms follow.", "cell_ang": [[11.067, 0.0, 0.0], [0.0, 11.067, 0.0], [0.0, 0.0, 25.0]], "atoms": ["O1 0.00 0.00 0.00", "C2 -0.29 -0.71 1.20", "O3 -0.52 -2.07 0.93", "C4 -1.64 -0.70 3.28", "C5 -1.44 -0.02 1.93", "Si6 0.33 -0.67 -1.47", "H 0.62 -0.69 1.82", "C -1.07 1.45 2.14", "C -2.73 -0.11 1.09", "H -0.74 -0.64 3.89", "H -1.90 -1.75 3.17", "H -2.45 -0.21 3.83", "H -1.84 1.96 2.72", "H -0.12 1.54 2.68", "H -0.95 1.97 1.19", "H -3.11 -1.13 1.02", "H -3.52 0.49 1.56", "H -2.57 0.28 0.08", "H -1.45 -2.19 0.68", "H -2.95 -3.29 -0.05", "Si 1.24 1.08 -2.78", "Ge -1.52 -1.67 -2.64", "Ge 2.03 -2.44 -1.43", "H -3.10 2.82 -0.04", "Ge -2.50 -3.60 -1.50", "H -5.96 -0.11 -0.08", "H 2.46 -2.78 0.00", "Ge -3.49 3.13 -1.49", "Ge -4.46 1.23 -2.68", "H 2.62 2.39 -0.06", "Si 2.53 -0.22 -4.25"]}, "run_times": ["the ground state of a slab in VASP, in PBEsol and then r²SCAN, with its answer to a field (97 atoms): 938 s on 16 vCPUs (AMD EPYC).", "the ground state of a slab in VASP, in PBEsol and then r²SCAN and then HSE06 (97 atoms): 1,201 s on 16 vCPUs (AMD EPYC).", "a core hole of a slab in VASP, in PBEsol and then r²SCAN, 6 runs (97 atoms): 448 to 839 s each on 16 vCPUs (AMD EPYC, Intel Xeon).", "a core hole of a slab in VASP, in PBEsol and then r²SCAN and then HSE06, 6 runs (97 atoms): 526 to 1,327 s each on 16 vCPUs (AMD EPYC, Intel Xeon)."]}